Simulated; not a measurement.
{"formula": "TaMn3Ni12", "space_group": "P4/mmm", "property": "electric field gradients and quadrupole couplings", "method": {"name": "r²SCAN", "program": "our DFT code", "known_error": "In our tests on 74 crystals, none a known magnet or with a U, 83 quadrupole couplings lay typically 10% from the measured ones, but small ones can be far off, and in four salts with nearly degenerate d orbitals Fe's Mössbauer splittings were mostly 1.6 to 3 times too large."}, "notes": ["The gradients are for atoms at rest. Vzz is the tensor's principal value of largest size. A coupling is the size of eQVzz/h, for the isotope's tabulated quadrupole moment Q (Stone, IAEA, INDC(NDS)-0833, 2021). A site's number counts its element's sites in the structure's order.", "Spin–orbit coupling is left out, which can move the gradients at and beside Ta. In our tests it moved some heavy elements' by next to nothing, and Bi's in Bi₂Se₃ by over half.", "The gradients are those of the magnetic state, whose order, uneven filling of the orbitals or slight distortion can give a site a gradient or an asymmetry that the structure's symmetry forbids. Where it makes a site's atoms differ, the largest is given. An NQR line leaves out the hyperfine field of that order, which would split it.", "The remaining notes are on the crystal's structure and ground state.", "r²SCAN can give a metal moments that are too large, or that the real one lacks, and can choose the wrong order."], "caution": "Some of these results are doubtful; see the notes after them.", "values": {"sites": {"Ta": {"Vzz_1e21_V_per_m2": 0.19, "asymmetry": 0.0, "isotope": "181Ta", "quadrupole_coupling_size_MHz": 14.5, "highest_NQR_line_MHz": 3.11}, "Mn1": {"Vzz_1e21_V_per_m2": 0.01}, "Mn2": {"Vzz_1e21_V_per_m2": 0.05, "asymmetry": 0.0, "Vzz_axis": "along c", "isotope": "55Mn", "quadrupole_coupling_size_MHz": 0.393, "highest_NQR_line_MHz": 0.118}, "Ni1": {"Vzz_1e21_V_per_m2": -4.28, "asymmetry": 0.0, "isotope": "61Ni", "quadrupole_coupling_size_MHz": 16.8, "highest_NQR_line_MHz": 8.39}, "Ni2": {"Vzz_1e21_V_per_m2": 1.13, "asymmetry": 0.0, "isotope": "61Ni", "quadrupole_coupling_size_MHz": 4.42, "highest_NQR_line_MHz": 2.21}, "Ni3": {"Vzz_1e21_V_per_m2": 1.55, "asymmetry": 0.0, "isotope": "61Ni", "quadrupole_coupling_size_MHz": 6.09, "highest_NQR_line_MHz": 3.04}, "Ni4": {"Vzz_1e21_V_per_m2": -1.26, "asymmetry": 0.14, "isotope": "61Ni", "quadrupole_coupling_size_MHz": 4.93, "highest_NQR_line_MHz": 2.47}, "Ni5": {"Vzz_1e21_V_per_m2": 1.27, "asymmetry": 0.19, "isotope": "61Ni", "quadrupole_coupling_size_MHz": 4.99, "highest_NQR_line_MHz": 2.51}}}, "structure": {"cell": {"a": 3.581, "c": 14.233}, "sites": [["Ta", "1a", 0, 0, 0], ["Mn", "1b", 0, 0, 0.5], ["Mn", "2g", 0, 0, 0.2555], ["Ni", "1c", 0.5, 0.5, 0], ["Ni", "1d", 0.5, 0.5, 0.5], ["Ni", "2h", 0.5, 0.5, 0.2512], ["Ni", "4i", 0, 0.5, 0.1277], ["Ni", "4i", 0, 0.5, 0.3768]], "relaxed_in": "r²SCAN", "starting_structure": "a calculated one from the Alexandria database"}, "ground_state": {"method": "r²SCAN", "program": "our DFT code", "energy_above_hull_meV_per_atom": 8, "magnetic_order": "ferromagnetic", "kind_of_order_is_decided_in_this_method": false}, "notes_on_the_results": {"notes": ["At Mn1, a coarser mesh of k-points changes the gradient by 243%.", "At Mn2, a coarser mesh of k-points changes the gradient by 27%.", "By Löwdin's projections, Mn1's d orbitals hold 5.72 electrons, and dxy + dx²−y² − (dxz + dyz)/2 − dz² is 0.00, with z along the axis of Vzz; Mn2's d orbitals hold 5.68 electrons, and dxy + dx²−y² − (dxz + dyz)/2 − dz² is 0.00, with z along the axis of Vzz. These counts move charge from anions to cations, so they compare only between sites with like neighbours, and to about 0.03 electron. A positive imbalance makes Vzz more positive, but uneven p orbitals, which aren't counted, often outweigh it.", "The gradient at Ni1, Ni2, Ni3, Ni4 and Ni5 is less sure than the known error says. In our repeats of gradients over 0.3 × 10²¹ V/m² that passed our other checks, our DFT code's and VASP's sizes differed by over a quarter at 17 of 48 sites of Ni and 12 of 44 of Ir, against 4% of all others.", "At Ta, Ni1, Ni2, Ni3, Ni4 and Ni5, a coarser mesh of k-points may change the gradient by up to a quarter, or by 0.04 × 10²¹ V/m² where it is small.", "At Mn1 the asymmetry comes out as 0.00, with Vzz along c, and 55Mn's coupling and highest NQR line as 0.106 and 0.032 MHz. Only Vzz is given as a value, and it shows only that the gradient is near zero, since in a metal so small a one may be mostly the k-mesh's noise.", "The remaining notes are on the crystal's structure and ground state.", "The magnetic order is undecided, since the lowest states are too close to rank with confidence."]}, "run_times": {"this_property": ["Our DFT code, r²SCAN single point with electric field gradients, 2 runs (16 atoms, spin-polarised): 56 s (484 k-points) and 2.6 min (972 k-points) on 16 vCPUs.", "Our DFT code, r²SCAN single point (16 atoms, 1,352 k-points, spin-polarised): 89 s on 16 vCPUs (AMD EPYC).", "Together these used 81 vCPU-minutes."]}}